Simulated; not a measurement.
{"formula": "SrPtGe3", "space_group": "I4mm", "property": "phonon-limited electrical resistivity", "method": {"name": "Harmonic phonons and their coupling to the electrons by linear response in PBEsol, with spin–orbit coupling, and then the Boltzmann equation, whose result our own script scales to the converged plasma energy", "program": "dft", "known_error": "In our tests on 16 heavy metals it gave 0.6 to 1.3 times the measured resistivities, and typically 0.85 times."}, "notes": ["The mesh of phonons stands for a supercell 13 Å wide. The electrons' smearing of 0.4 eV, with which the phonons were calculated, can hide a weak charge-density wave. For the sums over the Fermi surface, the phonons and their coupling were interpolated onto a much denser mesh.", "The resistivity that is given without an axis is the inverse of the conductivity's mean over directions, the mean free path is a mean too, and the plasma energy a root mean square.", "In our tests on 19 superconductors, which were without spin–orbit coupling, λ in PBEsol missed the value inferred from experiment by a factor of 1.4 on average.", "It's in PBEsol since the DFT code's linear response in r²SCAN doesn't take spin–orbit coupling."], "caution": "Some of these results are doubtful; see the notes after them.", "structure": {"cell": {"a": 4.504, "c": 10.152}, "sites": [["Sr", "2a", 0, 0, 0], ["Pt", "2a", 0, 0, 0.3534], ["Ge", "2a", 0, 0, 0.5973], ["Ge", "4b", 0, 0.5, 0.244]], "relaxed_in": "r²SCAN", "starting_structure": "a calculated one from the Materials Project"}, "values": {"resistivity_300K_microohm_cm": 22, "resistivity_by_axis_300K_microohm_cm": {"a": 20, "c": 27}, "resistivity_rise_300K_percent_per_K": 0.36, "resistivity_77K_microohm_cm": 3.8, "resistivity_of_8nm_wire_along_best_of_three_axes_300K_microohm_cm": 42, "current_weighted_mean_free_path_300K_nm": 9.0, "drude_lifetime_300K_fs": 11, "electronic_thermal_conductivity_by_wiedemann_franz_300K_W_per_m_K": 33, "plasma_energy_eV": 4.5, "plasma_energy_by_axis_eV": {"a": 4.7, "c": 4.0}, "root_mean_square_fermi_speed_1e6_m_per_s": 0.74, "states_of_both_spins_at_fermi_level_per_eV_per_atom": 0.28, "electron_phonon_coupling_lambda": 0.39, "transport_electron_phonon_coupling": 0.38, "phonon_energy_below_which_half_of_the_transport_coupling_lies_meV": 14, "phonon_energy_below_which_half_of_the_resistivity_at_77K_lies_meV": 12}, "ground_state": {"method": "r²SCAN", "program": "dft", "energy_above_hull_meV_per_atom": 0, "magnetic_order": "none"}, "notes_on_the_results": {"notes": ["The values aren't for the structure given, but for the one to which it relaxes again in PBEsol without spin–orbit coupling, where its volume is 1.8% smaller.", "In μΩ cm, the resistivity is 1207 times the transport coupling, λ_tr, over the square of the plasma energy in eV, times 0.97 for how fully 300 K excites the phonons, and times 1.01 for the rest: the current favours the states that scatter least, and the bands change within kT of the Fermi level. The rise with temperature and the value at 77 K are by Ziman's formula, which at 77 K lay 10 to 80% above the full Boltzmann equation in our tests.", "The wire is a square one along a, the best of three directions at right angles, whose walls scatter every electron diffusely. Wires in other directions may differ: in our two tests on cubic metals, they gave up to 7% more in NiAl, and about twice as much in ReO₃.", "The mean free path isn't scaled to the converged plasma energy, and its convergence with the mesh for the Fermi surface wasn't checked. With an eighth of the points on the mesh for the Fermi surface, the resistivity comes out within 1%, and changes by up to 2% along single directions, and the wire's differs by 6%. The full mesh's density of states is within 3% of the converged one. The phonons' own mesh wasn't refined. At q = (0.5, 0, 0.5) in the reciprocal axes of the cell that is given, where a distortion would double the primitive cell, the phonons are merely interpolated, so an instability there could be missed."]}, "run_times": {"this_property": ["PBEsol single point, 2 runs (5 atoms): 5 s (75 k-points) and 9 s (864 k-points) on 4 vCPUs (AMD EPYC).", "PBEsol relaxation (5 atoms, 400 k-points, 6 steps): 14 s on 4 vCPUs (AMD EPYC).", "PBEsol+SOC DFPT electron–phonon coupling with its ground state, Boltzmann resistivity and Eliashberg equations (5 atoms, 432 k-points, 16-point q-mesh, 8,192-point fine k- and q-mesh): 2.3 h on 60 vCPUs (Intel Xeon).", "Together these used 140 vCPU-hours."]}}